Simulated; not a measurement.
{"formula": "Pb2MgO5", "space_group": "Cmcm", "property": "Bader charges", "method": {"name": "r²SCAN, with Bader's analysis of the density", "program": "our DFT code", "known_error": "In our tests on over 100 crystals, our DFT code's and VASP's mean charges of an element differed by 0.01 e in the median, and by about 0.3 e at most, in perchlorates, where our DFT code's match a calculation with all the electrons."}, "notes": ["A Bader charge is not an oxidation state: in a salt it's usually smaller, and in an alloy it also counts how the atoms share the space.", "Our own script averages the atoms' charges, and gives any maximum of the density on a bond between two like atoms of a non-metal or metalloid to those atoms.", "The values leave out spin–orbit coupling."], "values": {"mean_charges_e": {"Pb": 2.14, "Mg": 1.77, "O": -1.21}, "mean_basin_volumes_Å3": {"Pb": 15.0, "Mg": 5.0, "O": 16.0}}, "structure": {"cell": {"a": 4.118, "b": 10.811, "c": 10.458}, "sites": [["Pb", "8f", 0, 0.1353, 0.0693], ["Mg", "4c", 0, 0.8115, 0.25], ["O", "4c", 0, 0.2379, 0.25], ["O", "8f", 0, 0.054, 0.6178], ["O", "8f", 0, 0.3005, 0.575]], "relaxed_in": "r²SCAN", "starting_structure": "a calculated one, made by putting other elements into a structure from the Materials Project or the Crystallography Open Database and relaxing it with the learned potential PET-OMat"}, "ground_state": {"method": "r²SCAN", "program": "our DFT code", "energy_above_hull_meV_per_atom": 48, "magnetic_order": "none"}, "notes_on_the_results": {"notes": ["The remaining notes are on the crystal's structure and ground state.", "At its size, the gap in r²SCAN is typically 20 to 40% too narrow, by our tests, and can be under half the real one."]}, "run_times": {"this_property": ["Our DFT code, r²SCAN single point with Bader charges (16 atoms, 180 k-points): 42 s on 4 vCPUs (Intel Xeon)."]}}